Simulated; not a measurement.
{"formula": "La5Pd2Al", "space_group": "I4/mcm", "property": "optical response and colour of a metal", "method": {"name": "r²SCAN", "program": "dft", "known_error": "In our tests on 21 metals, its reflectance near 633 nm missed the measured one by 4 percentage points in the median, but by 19 to 28 in copper, TiN and AuAl₂, and in an earlier test by 38 in VN."}, "notes": ["The spectrum is that of independent particles, without local fields or spin–orbit coupling. The free electrons' damping isn't calculated, but taken as 0.1 eV. The transitions between bands are smeared by 0.1 eV, and their lifetimes, which would smooth peaks and dips, are left out.", "A reflectance is a flat surface's at normal incidence, and the colour is that of its mirror reflection in daylight. They and ε are means over polarisations. The film is free-standing and has that mean ε, and the sunlight is AM1.5G. The sphere is far smaller than the wavelength, and a value for a range is a mean over photon energy.", "r²SCAN misplaces the f levels of La, so the transitions from or to them are unreliable.", "The lowest plasmon is taken as the first energy at which ε₁ rises through zero with an ε₂ under 2, or under 5 if that zero is sharp. The strongest peak of energy loss can lie far higher. Over 8 eV ε₁ often grazes zero, so the plasmon can be many eV wide, and another zero could have counted. Its energy hasn't been tested against measurement."], "values": {"unscreened_plasma_energy_of_free_electrons_eV": 1.81, "least_unscreened_plasma_energy_over_polarisations_eV": 1.66, "polarisation_of_plasmon_and_onset": "across c", "lowest_plasmon_eV": 11.01, "interband_onset_eV": null, "reflectance_percent": {"450 nm": 53, "550 nm": 62, "633 nm": 63, "650 nm": 63}, "permittivity_at_633_nm": {"ε1": -8.7, "ε2": 18}, "interband_ε2": {"0.5 eV": 111, "0.75 eV": 74, "1 eV": 47, "1.25 eV": 37, "1.5 eV": 29, "2 eV": 18, "3 eV": 7.6, "5 eV": 5.9}, "plasmonic_quality_−ε1/ε2_at_633_nm": 0.47, "colour_CIELAB": {"L*": 83, "a*": -2, "b*": 8, "C*": 8}, "sunlight_absorbed_by_an_opaque_piece_percent": 35, "daylight_through_a_10_nm_film_percent": 28, "width_of_hyperbolic_range_eV": 0.0, "absorption_of_a_small_sphere_in_water_um2_per_um3": {"400 to 700 nm": 23, "700 to 1350 nm": 4.3}, "mean_interband_ε2_from_800_to_2500_nm": 55}, "structure": {"cell": {"a": 8.2, "c": 13.81}, "sites": [["La", "4c", 0, 0, 0], ["La", "16l", 0.1615, 0.6615, 0.1437], ["Pd", "8h", 0.3701, 0.8701, 0], ["Al", "4a", 0, 0, 0.25]], "relaxed_in": "r²SCAN", "starting_structure": "a calculated one from the Alexandria database"}, "ground_state": {"method": "r²SCAN", "program": "dft", "energy_above_hull_meV_per_atom": 34, "magnetic_order": "none"}, "notes_on_the_results": {"notes": ["The free electrons' plasma energy is 1.81 eV (1.9 across c and 1.7 along c). The plasmon is given for light polarised across c, where the crystal conducts best. With the transitions between bands, the lowest plasmon lies at 11.01 eV, where that polarisation's ε₁ rises through zero and ε₂, with the free electrons' part, is 0.58.", "For light polarised across c, the ε₂ of the transitions between bands is already over 1 at 0.3 eV, the lowest energy that is looked at, so no onset is given. A clear window, in which it stays under 1 just above the plasmon, is looked for only where the plasmon lies under 5 eV.", "The absorption of a small sphere of it in water has no strong, clear peak between 0.5 and 5 eV, but rises to 85 μm² per μm³ by 5 eV. The sphere's plasmon needs ε₁ near −3.5 and a small ε₂.", "From 3.54 eV to 3.76 eV, ε₁ is negative for one polarisation and positive for another, and that is the widest of several such stretches. But to count as hyperbolic it has to be larger in size than ε₂ in both, and no such range is 0.05 eV wide. Within that stretch it comes nearest at 3.64 eV, where ε is −0.75 + 8.2i across c and 0.44 + 8.4i along c."]}, "run_times": {"this_property": ["r²SCAN single point with independent-particle optics (16 atoms, 128 k-points, 360 bands, k·p interpolation between the k-points): 5.3 min on 4 vCPUs (AMD EPYC)."]}}